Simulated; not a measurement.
{"formula": "NaAgHfF6", "space_group": "P-31c", "property": "spin–orbit splittings at the band edges", "method": {"name": "r²SCAN with spin–orbit coupling", "program": "dft", "known_error": "In our tests on 11 semiconductors with no atom heavier than tellurium, r²SCAN's split-off energies were typically 5% under the measured ones (in Carrier and Wei, arXiv:cond-mat/0403409), while its gaps are usually too narrow, and its spin splittings have had only one test against measurement (Sakano et al., arXiv:1205.3005)."}, "notes": ["The bands, and so the gap, were made self-consistent with spin–orbit coupling, with no atom moved.", "The crystal has an inversion, which with time reversal keeps every level twofold, so no band's spins are split.", "The remaining notes are on the crystal's structure and ground state.", "r²SCAN puts Cu's and Ag's filled d levels too high, so such a compound's gap is typically 1 to 2 eV too narrow, and can close."], "values": {"r²SCAN_gap_without_the_coupling_eV": 3.64, "r²SCAN_gap_with_the_coupling_eV": 3.57, "valence_top_at": "M", "conduction_bottom_at": "Γ", "valence_spin_splitting_meV": 0, "valence_spin_splitting_coefficient_α_eV_Å": 0, "conduction_spin_splitting_meV": 0, "conduction_spin_splitting_coefficient_α_eV_Å": 0}, "structure": {"cell": {"a": 5.786, "c": 9.556}, "sites": [["Na", "2c", "1/3", "2/3", 0.25], ["Ag", "2b", 0, 0, 0], ["Hf", "2d", "2/3", "1/3", 0.25], ["F", "12i", 0.037, 0.3827, 0.6353]], "relaxed_in": "r²SCAN", "starting_structure": "a calculated one from the Alexandria database"}, "ground_state": {"method": "r²SCAN", "program": "dft", "energy_above_hull_meV_per_atom": 53, "magnetic_order": "none"}, "notes_on_the_results": {"notes": ["Without the coupling, neither edge is a threefold level that lies clear of the other bands, so no split-off energy is given."]}, "run_times": {"this_property": ["r²SCAN+SOC single point with band energies (18 atoms, 48 k-points, with a search for the band edges over many further k-points): 12 s on 16 vCPUs (Intel Xeon)."]}}